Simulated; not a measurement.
{"formula": "K3Ac3HfS8", "space_group": "R-3m", "property": "relaxed structure and formation energy", "method": {"name": "r²SCAN+rVV10", "program": "dft", "known_error": "On compounds with a large volume per atom in our tests, it missed measured formation enthalpies by 0.06 eV per atom and volumes by 1.7% on average."}, "notes": ["A learned potential took the relaxation's first steps, and DFT finished it. No distortion of lower symmetry was looked for, except any that an order of spins or orbitals brings, so the crystal may be unstable against one.", "The values with spin–orbit coupling rest on a further run, with no atom moved. All the others leave it out.", "The hull is built from a list of measured and predicted phases of these elements, in the same method. Most of those were relaxed by a learned potential and then loosely by DFT, which in a few left the potential's cell as it was.", "In our tests the cohesive energies of 22 transition metals missed by 0.4 eV per atom on average, and a compound carries its elements' errors in proportion.", "A label such as S1 counts that element's sites, in the structure's order.", "The formation energy is relative to bcc K, fcc Ac, hcp Hf and orthorhombic S₈.", "Our list of phases has no other structure of this formula, so none was compared.", "Actinium has no stable isotope, so this crystal is radioactive.", "The gap in r²SCAN+rVV10 is typically 20 to 30% too narrow, by our tests."], "values": {"formation_energy_eV_per_atom": -2.088, "energy_above_hull_meV_per_atom": 55, "cohesive_energy_eV_per_atom": 5.13, "band_gap_eV": 2.57, "gap_is_direct": true, "least_direct_gap_eV": 2.57, "density_g_per_cm3": 4.43, "volume_Å3_per_atom": 30.81, "magnetic_order": "none", "formation_energy_with_spin_orbit_eV_per_atom": -2.086, "band_gap_with_spin_orbit_eV": 2.52, "least_direct_gap_with_spin_orbit_eV": 2.52, "dimensions_of_bonding": 3, "is_polar": false, "nearest_neighbours_Å": {"Hf–S": 2.6, "Ac–S": 2.95, "K–S": 3.2}, "neighbours": {"K": "6 S (2 at 3.20 and 4 at 3.22 Å) [KS₆ octahedron, angles 71 to 109°]", "Ac": "6 S (2 at 2.95 and 4 at 3.00 Å) [AcS₆ octahedron, angles 74 to 106°]", "Hf": "6 S at 2.60 Å [HfS₆ octahedron]", "S1": "3 Ac at 2.95 Å and 3 K at 3.20 Å", "S2": "1 Hf at 2.60 Å, 2 Ac at 3.00 Å and 2 K at 3.22 Å"}, "lowest_mixture_of_other_formulas": [{"formula": "KAc5S8", "space_group": "I-4", "share_of_atoms": 0.467, "formation_energy_eV_per_atom": -2.478, "structure_is_from": "OQMD"}, {"formula": "K2HfS3", "space_group": "P6_3/mcm", "share_of_atoms": 0.4, "formation_energy_eV_per_atom": -1.735, "structure_is_by_analogy": true}, {"formula": "KAcS2", "space_group": "R-3m", "share_of_atoms": 0.133, "formation_energy_eV_per_atom": -2.193, "structure_is_by_analogy": true}], "energy_above_that_mixture_meV_per_atom": 55}, "structure": {"cell": {"a": 8.521, "c": 22.055}, "sites": [["K", "9d", 0.5, 0, 0.5], ["Ac", "9e", 0.5, 0, 0], ["Hf", "3a", 0, 0, 0], ["S", "6c", 0, 0, 0.2594], ["S", "18h", 0.1463, 0.8537, 0.0658]], "relaxed_in": "r²SCAN+rVV10", "before_relaxation": {"source": "a calculated one from the Alexandria database", "space_group": "R-3m", "cell": {"a": 8.558, "c": 22.487}, "sites": [["K", "9d", 0.5, 0, 0.5], ["Ac", "9e", 0.5, 0, 0], ["Hf", "3a", 0, 0, 0], ["S", "6c", 0, 0, 0.2608], ["S", "18h", 0.1466, 0.8534, 0.0644]]}}, "notes_on_the_results": {"notes": ["Through its 6 S, Ac shares edges with 4 Ac and 2 Hf. Through its 6 S, Hf shares edges with 6 Ac. That count leaves out K.", "No moments survive from a start with parallel spins.", "The band gap is direct, at Γ."]}, "run_times": {"relaxation_and_ground_state": ["The learned potential PET-MAD, first guess at the structure, which DFT may not use (15 atoms): 16 s on 4 vCPUs (AMD EPYC).", "r²SCAN+rVV10 single point, 3 runs (15 atoms): from 38 s (16 k-points) to 2.0 min (25 k-points, spin-polarised) on 4 vCPUs (Intel Xeon), summing to 3.8 min.", "r²SCAN+rVV10 relaxation (15 atoms, 25 k-points, 5 steps): 87 s on 16 vCPUs (Intel Xeon).", "r²SCAN+rVV10 single point with band energies (15 atoms, 25 k-points, bands at 35 k-points): 20 s on 16 vCPUs (Intel Xeon).", "r²SCAN+rVV10 single point with band energies (15 atoms, 25 k-points, bands at 3 k-points): 43 s on 4 vCPUs (Intel Xeon).", "r²SCAN+rVV10+SOC single point with band energies (15 atoms, 16 k-points, bands at 8 k-points): 59 s on 16 vCPUs (Intel Xeon).", "Together these used 63 vCPU-minutes."]}}